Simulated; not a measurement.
{"stack_from_the_bottom_up": "Rh(111) | about 7.5 N atoms per nm² | Rh(111)", "subject": "The electrical resistance and the adhesion of a join that holds foreign atoms, such as an etch, a precursor or the air leaves, as at the floor of a via in a chip's wiring.", "series": ["Conductors on both sides of about 7.5 N atoms per nm² (what changes is the conductor)", "Rh(111) | about 7.5 N atoms per nm² | another conductor (what changes is that conductor, and with it the match of the lattices)", "N between two crystals of Rh(111) (what changes is its amount)", "About 7.5 foreign atoms per nm² between two crystals of Rh(111) (what changes is their element)"], "method": {"structure": "Plane-wave PAW r²SCAN in our DFT code, at 0 K, with a smooth cutoff centred on 510 eV and no spin–orbit coupling. The slab has 94 atoms and 56 Å², with vacuum beyond it and a dipole correction. Its crystals share one plane lattice, at which each bulk was relaxed along the normal. Each lead's outer planes keep that bulk's spacing, and the upper ones move as one block. The rest was relaxed with 16 k-points in the plane and 0.2 eV of Gaussian smearing, without spin.", "search": "The learned potentials PET-MAD-XS and PET-MAD proposed forms, in 1,125 relaxations and short anneals. Those varied each crystal's translation and twin, the foreign atoms' places, and the number of each lead's atoms at its face (by whole formula units), which come from or go to its bulk. 4 of 4 independent searches ended within 0.01 J/m² of PET-MAD's lowest. r²SCAN relaxed 13 forms, and the lowest that kept both leads' crystals whole is given. The faces, their orientation and the repeat were chosen, and the foreign atoms were kept at the join and from forming a gas's molecules, so their loss wasn't tried.", "resistance": "Landauer transmission at zero bias between two semi-infinite perfect crystals, from plane-wave PAW DFT in our DFT code, in r²SCAN, PBEsol and LAK (the meta-GGA of Lebeda, Aschebrock and Kümmel), all on one structure. The junction's potential comes from a slab of 184 atoms, with about 15 Å or more of each crystal, k-points that span 38 Å or more, a Gaussian smearing of 0.1 eV and no search for lower electronic states. Each crystal's potential comes from a bulk run of its own. The plane waves fade out smoothly around 510 eV in r²SCAN, 480 eV in PBEsol and 570 eV in LAK. The conductance per area, G, is averaged over the electrons' energies at 300 K, with the atoms at rest, and is summed over 100 inequivalent k-points in r²SCAN, on a fixed mesh of 14×14. With G₁ and G₂ the perfect crystals' ballistic conductances, the specific resistance is 1/G − (1/G₁ + 1/G₂)/2, a formula that takes the arriving electrons' directions to be randomised. 1 fΩ m² is 10⁻¹⁵ Ω m².", "adhesion": "The work of separation is the least that was found for a cut at the join, with the foreign atoms free to take any place on either face, so a fast crack may need more. The leads' atoms only relax after each such move, though that can rebuild a face. None comes from or goes to the bulk on parting, so the faces keep any vacancies of the join. The potentials relaxed 694 partings, and r²SCAN their best 6. Those came from two independent searches, whose works agreed within 0.01 J/m². They tried other places for the foreign atoms only in cuts that ran among them or within about a plane of the nearest, though then from any depth, and only relaxed the other cuts. Each half keeps the stack's plane lattice, and was shaken and relaxed by r²SCAN, with no other search for reconstructions. The energies are single points with 28 k-points and 0.15 eV of smearing, extrapolated to none, each with a search for lower electronic states, which tries other magnetic orders in r²SCAN only. PBEsol and RPBE use r²SCAN's structures, scaled evenly to their own mean volume of the two leads."}, "checks_and_errors": {"resistance": "This method missed its lab check. On sharp joins of 27 pairs of elemental metals, the main method differed from the resistances measured in cold, mostly sputtered multilayers by a factor of 1.8 on average, with 16 too high, and several off by over threefold. A magnet counted by a quarter of the sum of its two spins' resistances. Without the 4 pairs that mix most in those samples the mean factor was 1.6. Where two pairs' measurements differ by over 75%, it ordered them rightly 83% of the time. Through a layer of h-BN it was many orders of magnitude under the one measurement, whose transferred sheet may not have been in clean contact. We found no usable measurement for a conducting liner, a residue or a compound's join. As a second code, SIESTA with TBtrans repeated 88 of our smaller junctions in PBEsol, on the same structures and by the same formula. Of those, 53 had a liner or residue, and 81 were drawn at random. It gave no result on 2 more. It hadn't finished 2 more. Our DFT code's whole resistance differed from SIESTA's by a median 1.9%, and by at most 17%.", "adhesion": "Works of adhesion missed our lab check, on 12 similar pairs, nearly all with Cu. Clean cells at 0 K differed from the measurements, most of which were made hot, by 99% of their size on average (10 too high).", "our_tests_of_these_stacks": "In 12 stacks, longer leads with refined k-points moved the resistance by under 4%, but by 9% through graphene. In eight, denser k-points moved the work by under 1%. The structure is far less sure. Nearly tied forms have differed twofold in resistance. In ten such joins a repeat of 1.6 to 2 times the area, with nearly the same amount, changed the resistance by a median 11% and by up to 33%. It changed the work by a median 11% and by up to 43%, except that the weakest join's doubled. Those changes include any misses of the searches. In 12 drawn at random, a search of twice the effort from another seed ended over 0.01 J/m² lower twice and higher twice, by up to 0.09 J/m² (about 4% of a typical work). ", "limits": "A join with foreign atoms is in the lowest form that was found with the conductors' faces free to rearrange, and not as a process would leave it. Leads of one conductor are aligned or twinned, so their clean join has no ordinary grain boundary and little or no resistance, whereas two conductors' has its own. The repeat is too small for wide islands. Semilocal functionals can make an oxide or a halide conduct too well."}, "layers_in_r²SCAN": {"lower Rh": {"crystal": "fcc", "surface_cells": 9, "principal_strains_in_the_plane_percent": [0.0, 0.0], "strain_along_the_normal_percent": 0.0}, "N": {"atoms": {"N": 4}, "atoms_per_nm2": 7.1, "range_of_their_heights_A": 0.73}, "upper Rh": {"crystal": "fcc", "surface_cells": 9, "principal_strains_in_the_plane_percent": [0.0, 0.0], "strain_along_the_normal_percent": 0.0, "least_angle_between_its_closest_rows_and_those_of_the_crystal_below_deg": 0, "orientation": "the lower lead's, turned by 180° about the normal"}, "the_conductor's_atoms_at_the_join_beyond_two_perfect_faces": 0}, "resistance": {"by_method": {"r²SCAN": {"specific_resistance_fOhm_m2": 0.581, "conductance_per_fOhm_m2": 0.9601, "perfect_crystal's_ballistic_conductance_per_fOhm_m2": 2.17, "percent_of_channels_reflected": 55.8, "change_in_the_resistance_on_every_other_k_point_percent": 1.6}, "PBEsol": {"specific_resistance_fOhm_m2": 0.563, "conductance_per_fOhm_m2": 0.9764, "perfect_crystal's_ballistic_conductance_per_fOhm_m2": 2.17, "percent_of_channels_reflected": 54.9, "change_in_the_resistance_on_every_other_k_point_percent": 1.4}, "LAK": {"specific_resistance_fOhm_m2": 0.598, "conductance_per_fOhm_m2": 0.9529, "perfect_crystal's_ballistic_conductance_per_fOhm_m2": 2.22, "percent_of_channels_reflected": 57.0, "change_in_the_resistance_on_every_other_k_point_percent": 1.8}}, "range_across_methods_as_percent_of_their_mean": 6.1, "what_it_adds_to_a_via_of_10_by_10_nm_in_r²SCAN_ohm": 5.81}, "adhesion": {"the weakest cut": {"work_of_separation_J_m2": {"r²SCAN": 2.48, "PBEsol": 2.62, "RPBE": 1.64}, "N_atoms_on_each_half": {"lower": 2, "upper": 2}, "outer_layers_of_each_relaxed_half_ending_at_its_face": {"lower": "9 Rh / 9 Rh / 2 N", "upper": "9 Rh / 9 Rh / 2 N"}, "work_functions_of_the_parted_faces_in_r²SCAN_eV": {"lower half": 5.52, "upper half": 5.52}}}, "other_low_forms": [{"r²SCAN_energy_over_the_given_form_J_m2": 0.002, "r²SCAN_specific_resistance_fOhm_m2": 0.619}, {"r²SCAN_energy_over_the_given_form_J_m2": 0.022, "r²SCAN_specific_resistance_fOhm_m2": 0.639}], "with_copper_for_comparison": {"Cu(111) | about 7.5 N atoms per nm² | Cu(111)": {"specific_resistance_fOhm_m2": {"r²SCAN": 1.45, "PBEsol": 1.42, "LAK": 1.49}, "work_of_separation_J_m2": {"r²SCAN": 2.31, "PBEsol": 2.48, "RPBE": 1.54}, "notes": ["On parting, 9 Cu of the leads moved by over 1 Å (up to 2.1), and the work includes whatever that rebuilding gains."]}}, "bonds_and_charges_in_r²SCAN": {"N": {"its_atoms": {"N": {"atoms": 4, "mean_bader_charge_e": -0.79, "mean_hirshfeld_moment_muB": 0.0}}, "their_neighbours": {"N-N": {"shortest_A": 2.79}, "N-Rh": {"shortest_A": 1.87, "within_2.56_A": {"for_each_atom": 4.0, "mean_A": 1.9}}}, "the_leads'_atoms_that_it_touches_beyond_that_range": {"Rh": {"atoms": 14, "mean_bader_charge_e": 0.24, "mean_hirshfeld_moment_muB": -0.02}}}, "the leads' deeper relaxed planes": {"lower Rh": {"Rh": {"atoms": 18, "mean_bader_charge_e": 0.0, "mean_hirshfeld_moment_muB": -0.07}}, "upper Rh": {"Rh": {"atoms": 18, "mean_bader_charge_e": 0.0, "mean_hirshfeld_moment_muB": -0.09}}}, "net_bader_charge_e_per_nm2": {"N": -5.6}}, "notes": ["From the bottom up, the repeat's layers of atoms around the N are 9 Rh / 9 Rh / 2 N / 2 N / 9 Rh / 9 Rh, with 2.3, 1.0, 0.7, 1.0 and 2.3 Å between their mean heights. The plane there that the fewest bonds between the leads' atoms cross has 19% as many as in the lower crystal, counting a bond as fading from 2.77 to 3.09 Å.", "r²SCAN found moments of up to 0.4 μB in the stack, 0.5 μB in the lower half and 0.5 μB in the upper half, counting the slab's far faces. The other methods' single points lost them, so those moments may be an artefact of r²SCAN."], "structure": {"about": "The relaxed slab. Its first 18 atoms and its next 18 are perfect crystal, which the lower and the upper lead continue.", "cell_A": [[8.0626, 0.0, 0.0], [-4.0313, 6.9825, 0.0], [0.0, 0.0, 34.0]], "atoms_A": [["Rh", 2.688, 3.103, 8.694], ["Rh", 1.344, 5.431, 8.694], ["Rh", 4.031, 0.776, 8.694], ["Rh", 5.375, 3.103, 8.694], ["Rh", 4.031, 5.431, 8.694], ["Rh", 6.719, 0.776, 8.694], ["Rh", 0.0, 3.103, 8.694], ["Rh", -1.344, 5.431, 8.694], ["Rh", 1.344, 0.776, 8.694], ["Rh", 1.344, 3.879, 6.5], ["Rh", 0.0, 6.207, 6.5], ["Rh", 2.688, 1.552, 6.5], ["Rh", 4.031, 3.879, 6.5], ["Rh", 2.688, 6.207, 6.5], ["Rh", 5.375, 1.552, 6.5], ["Rh", -1.344, 3.879, 6.5], ["Rh", -2.688, 6.207, 6.5], ["Rh", 0.0, 1.552, 6.5], ["Rh", -1.321, 6.946, 24.645], ["Rh", 0.023, 4.618, 24.645], ["Rh", 1.367, 2.291, 24.645], ["Rh", -4.008, 6.946, 24.645], ["Rh", -2.664, 4.618, 24.645], ["Rh", -1.321, 2.291, 24.645], ["Rh", 1.367, 6.946, 24.645], ["Rh", 2.711, 4.618, 24.645], ["Rh", 4.055, 2.291, 24.645], ["Rh", 1.367, 0.739, 26.839], ["Rh", -1.321, 5.394, 26.839], ["Rh", 0.023, 3.067, 26.839], ["Rh", 6.742, 0.739, 26.839], ["Rh", 4.055, 5.394, 26.839], ["Rh", 5.398, 3.067, 26.839], ["Rh", 4.055, 0.739, 26.839], ["Rh", 1.367, 5.394, 26.839], ["Rh", 2.711, 3.067, 26.839], ["Rh", 6.636, 0.788, 15.34], ["Rh", 5.372, 3.003, 15.334], ["Rh", 3.991, 5.414, 15.29], ["Rh", 1.452, 0.822, 15.354], ["Rh", 0.016, 3.111, 15.179], ["Rh", -1.241, 5.484, 15.385], ["Rh", 4.051, 0.767, 15.405], ["Rh", 2.679, 3.103, 15.154], ["Rh", 1.327, 5.42, 15.364], ["Rh", 5.362, 1.545, 13.074], ["Rh", 4.041, 3.874, 13.021], ["Rh", 2.672, 6.207, 13.061], ["Rh", 0.0, 1.541, 13.068], ["Rh", -1.358, 3.887, 13.059], ["Rh", -2.682, 6.206, 13.05], ["Rh", 2.699, 1.538, 13.059], ["Rh", 1.341, 3.904, 13.045], ["Rh", 0.006, 6.214, 13.112], ["Rh", 4.035, 2.32, 10.836], ["Rh", 2.693, 4.66, 10.863], ["Rh", 5.371, 0.002, 10.844], ["Rh", 6.713, 2.321, 10.877], ["Rh", -2.687, 4.659, 10.859], ["Rh", -0.004, -0.005, 10.872], ["Rh", 1.346, 2.323, 10.871], ["Rh", -0.006, 4.663, 10.87], ["Rh", -1.336, 6.975, 10.875], ["Rh", 2.709, 4.752, 18.004], ["Rh", 4.122, 2.239, 17.974], ["Rh", 1.349, 6.973, 17.78], ["Rh", 0.024, 4.75, 17.99], ["Rh", 1.39, 2.263, 18.079], ["Rh", -1.313, 6.938, 17.891], ["Rh", -2.659, 4.639, 18.192], ["Rh", 6.678, 2.246, 18.034], ["Rh", -3.988, 6.948, 18.191], ["Rh", 1.364, 5.4, 20.254], ["Rh", 2.718, 3.077, 20.306], ["Rh", 4.056, 0.732, 20.219], ["Rh", -1.312, 5.413, 20.285], ["Rh", 0.017, 3.073, 20.293], ["Rh", 1.389, 0.742, 20.289], ["Rh", 4.041, 5.389, 20.333], ["Rh", 5.392, 3.062, 20.304], ["Rh", 6.721, 0.739, 20.287], ["Rh", 0.03, 6.176, 22.471], ["Rh", 1.364, 3.848, 22.47], ["Rh", 2.717, 1.513, 22.471], ["Rh", -2.66, 6.165, 22.488], ["Rh", -1.321, 3.844, 22.474], ["Rh", 0.023, 1.511, 22.467], ["Rh", 2.699, 6.173, 22.48], ["Rh", 4.056, 3.833, 22.489], ["Rh", 5.388, 1.507, 22.476], ["N", -0.024, 3.116, 17.052], ["N", 0.029, 0.074, 16.32], ["N", -2.63, 4.618, 16.318], ["N", 2.764, 3.151, 17.028]]}, "run_times": ["r²SCAN relaxation of a bulk crystal, in our DFT code (1 atoms): 6 s on 8 vCPUs (AMD EPYC).", "r²SCAN relaxation of the bulk crystals on their common plane lattice, in our DFT code (1 atoms): 12 s on 16 vCPUs (AMD EPYC).", "search for the stack's forms with the learned potentials PET-MAD-XS and PET-MAD, 4 runs (94 atoms): 893 to 1,808 s each on 16 vCPUs (AMD EPYC, Intel Xeon).", "r²SCAN relaxation of the stack, in our DFT code, 2 runs (94 atoms): 19 to 22 s each on one H100.", "r²SCAN relaxation of the stack, in our DFT code, 11 runs (93 to 94 atoms): 18 to 23 s each on one H200.", "r²SCAN single point of a strained bulk crystal, in our DFT code (1 atoms): 16 s on 16 vCPUs (AMD EPYC).", "r²SCAN single point, in our DFT code, 4 runs (47 to 94 atoms): 46 to 144 s each on one H200.", "search for the weakest cut with the learned potentials PET-MAD-XS and PET-MAD, 2 runs (94 atoms): 115 to 203 s each on 16 vCPUs (AMD EPYC).", "r²SCAN relaxation of one of the parted halves, in our DFT code, 12 runs (46 to 48 atoms): 83 to 127 s each on 16 vCPUs (AMD EPYC).", "r²SCAN single point, in our DFT code (47 atoms): 50 s on one H100.", "PBEsol relaxation of a bulk crystal, in our DFT code (1 atoms): 5 s on 8 vCPUs (AMD EPYC).", "PBEsol single point, in our DFT code, 3 runs (47 to 94 atoms): 12 to 25 s each on one H200.", "RPBE relaxation of a bulk crystal, in our DFT code (1 atoms): 5 s on 8 vCPUs (AMD EPYC).", "RPBE single point, in our DFT code (47 atoms): 20 s on one H100.", "RPBE single point, in our DFT code, 2 runs (47 to 94 atoms): 17 to 39 s each on one H200.", "r²SCAN transmission in our DFT code, 3 runs (184 atoms): 96 to 97 s each on one H200.", "PBEsol transmission in our DFT code (184 atoms): 90 s on one H200.", "LAK transmission in our DFT code (184 atoms): 105 s on one H200."]}